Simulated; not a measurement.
{"kind": "the pinning of a ferroelectric domain wall by a point defect", "material": "Hf₀.₅Zr₀.₅O₂ (ordered, in planes that alternate along c)", "phase": "the polar orthorhombic phase (Pca2₁), with its long axis a, its polar and spacer layers of oxygen stacked along b, and its polar axis c. Its non-polar parent is taken as the cubic fluorite", "condition": "on its own relaxed lattice", "wall": "180° wall on (010), with the tetragonal pattern reversed and the polar layers in register, which is locally Pbca", "domains": "B is A under the operation (a,b,−c) about a cation's site of the cubic fluorite. The tetragonal pattern is the oxygen columns' alternating shift along a.", "route": "As the wall moves, the threefold oxygens pass through the cations' plane, into the next tetrahedron along c. A layer that is half switched shears towards the monoclinic phase, and isn't counted as a form of this wall.", "defect": "Mg in place of Hf, with a charge of −2", "site": "at (0, 0, 0) of the non-polar parent's cell", "method": "Plane-wave PAW DFT at 0 K, with no applied field and no zero-point energy, in our DFT code, whose builds are named with the runs below. The main method is r²SCAN+rVV10, on whose forces the structures were relaxed. The periodic cell has 168 sites and two walls, and is 35 Å long. Its vectors are held at the clean cell's, midway through a step. The defect repeats every 7.3 Å along the wall, one to 53 Å², and every energy is for that area. A uniform background balances its charge, with no correction. Its images make a charged sheet, whose field can attract a wall that is more polarisable than a domain. One wall was put at 4 places, 5.0 Å apart. At each, the defect began on its own site, wherever the switching had carried that, and its diffusion wasn't searched. Deep in a domain the defect lies 11.3 Å or more from either wall. Each time DFT relaxed it, the learned potential PET-MAD then relaxed 11 shaken copies, and DFT tried the lowest other forms that it found, and those from the wall's other places, if any. PET-MAD also relaxed up to 8 starts each time with one nearby oxygen moved by about 1 Å. DFT tried up to three low forms from those, and any like forms from the other places, short of a hop, which lowered none of the structures. A wall's stated distance leaves out any slide or lean of under a fifth of a step. At its lowest place, the host's moves and any empty site count from a clean cell whose wall lies only about there, which can shift them by 0.1 Å or more. A climbing elastic band joins each place to the next. It began on the clean wall's path, and on another too where PET-MAD found a lower one from other orders of the moving rows. The values in r²SCAN, PBEsol, LDA and HSE06 are single points on the main method's structures, stretched to each one's own lattice, which tend to agree better than separate relaxations would. Our DFT code's energies are on a shifted 2×2×1 k-mesh, at a cutoff of 540 eV (510 in HSE06). Its search for lower electronic states was on for each of those points, which were closed shells, without spin.", "numerical_checks": "For 55 cases in AlN, GaN and ZnO, a cell of 1.5 or 2 times the area, with longer columns, changed 54 bindings by 0.012 eV on average (7% of their mean size, and 0.15 eV at most, though some under 0.04 eV rose by half or more), and one by 0.22 eV, or 46% (GaN's N vacancy with a charge of +3, which took another form in the wider cell). But the barrier through the defect, less the clean wall's, fell in 46 of the 47 that have one, on average by about 100% of its mean size, and in nine enough to change its sign. For three defects in PbTiO₃, at 2.25 times the area, those two changes were 27% and 87%. For six at HfO₂'s Pbca wall, at twice the area, they were 7% and 104%, and for a charged vacancy the second changed sign. At another of HfO₂'s (010) walls three bindings fell by 8 to 38%, most for a charged vacancy that had held the wall partway through a step. So barriers, and such bindings, hold only for the cell that is named. Other walls of fluorites, and the niobates, hadn't been compared so. In 16 cases VASP's bindings on the same structures differed by 4% on average. Three times as many shaken copies changed none of 15 defects in AlN, HfO₂ and PbTiO₃ by over 1 meV, but shakes can miss a lower form altogether. Only fluorites can have had such starts, and the method says if they did. ", "series": ["The 180° wall on (010), with the tetragonal pattern reversed and the polar layers in register, which is locally Pbca, moving so that the threefold oxygens pass through the cations' plane, into the next tetrahedron along c, in Hf₀.₅Zr₀.₅O₂ (ordered, in planes that alternate along c), on its own relaxed lattice, with a defect at (0, 0, 0) of the non-polar parent's cell, in a supercell of 168 sites, changing the defect", "The 180° wall on (010), with the tetragonal pattern reversed and the polar layers in register, which is locally Pbca, moving so that the threefold oxygens pass through the cations' plane, into the next tetrahedron along c, with Mg in place of a cation, with a charge of −2, at (0, 0, 0) of the non-polar parent's cell, in a supercell of 168 sites, changing the crystal"], "lab_check": "No measured wall energy, barrier or binding energy was found for HfO₂ or ZrO₂, so these values are unchecked. Of the first twelve 180° walls calculated in Hf₀.₅Zr₀.₅O₂, the main method's lowest is the one that is locally Pbca, which is the one that has been imaged (PMC8814215). That is a weak test, since earlier calculations agree. A preprint's line scans find more La at two of HfO₂'s walls than in the domains (arXiv:2603.15041), and our mark, set beforehand, was that La paired with a vacancy binds by over 0.05 eV at more than half of the walls. It does so at four of the six that were calculated, one of them by only 0.07 eV, and the other two give no binding, since the vacancy hops. That too is weak, as it tests only a sign, and our rule for telling a hop was settled after those runs.", "frame": "The wall lies in the xy plane, with the domain A above it and B below, and a step moves it upwards, so that B grows. From the non-polar parent, A's cations are shifted against its anions towards +x, and B's towards −x, and at a 90° wall both towards +z as well. A row is a line of atoms along x.", "meanings": "The binding energy is how far the lowest of the wall's places lies below the defect deep in the domain that it prefers. It's about zero or negative for a defect that repels the wall. The highest climb is the largest rise from any place to a later one as the wall passes, where steps beyond those calculated are taken to have the clean barrier.", "binding_energy_eV": {"r²SCAN+rVV10": 0.038, "r²SCAN": 0.04, "PBEsol": 0.038, "LDA": 0.035, "HSE06": 0.041}, "energy_deep_in_B_less_that_deep_in_A_eV": {"r²SCAN+rVV10": 0.0, "r²SCAN": 0.001, "PBEsol": 0.001, "LDA": 0.001, "HSE06": 0.001}, "clean_wall's_barrier_eV": {"r²SCAN+rVV10": 0.743, "r²SCAN": 0.774, "PBEsol": 0.729, "LDA": 0.766, "HSE06": 0.849}, "barrier_of_the_step_through_the_defect_upwards_and_downwards_eV": {"r²SCAN+rVV10": [0.911, 0.854], "r²SCAN": [0.96, 0.911], "PBEsol": [0.898, 0.847], "LDA": [0.91, 0.851], "HSE06": [1.036, 0.995]}, "highest_climb_to_pass_the_defect_upwards_and_downwards_eV": {"r²SCAN+rVV10": [0.911, 0.88], "r²SCAN": [0.96, 0.927], "PBEsol": [0.898, 0.866], "LDA": [0.91, 0.879], "HSE06": [1.036, 1.002]}, "agreement": "The methods agree on the sign of the defect's binding energy to the wall, and span 15% of the largest value. The methods agree on the sign of the barrier of the step through the defect, as the mean of its two directions, less the clean wall's, and span 31% of the largest value. The methods agree on the sign of the highest climb to pass the defect, in the harder direction, less the clean wall's barrier, and span 23% of the largest value.", "as_the_wall_passes": {"states": ["defect deep in A", "wall 8.8 Å below the defect", "top of band 1", "wall 3.8 Å below the defect", "top of band 2", "wall 1.2 Å above the defect", "top of band 3", "wall 6.3 Å above the defect", "defect deep in B"], "energies_eV": {"r²SCAN+rVV10": [0.0, -0.003, 0.771, -0.038, 0.873, 0.019, 0.846, -0.007, 0.0], "r²SCAN": [0.0, -0.003, 0.806, -0.04, 0.92, 0.009, 0.876, -0.007, 0.001], "PBEsol": [0.0, -0.003, 0.76, -0.038, 0.86, 0.013, 0.829, -0.006, 0.001], "LDA": [0.0, -0.003, 0.796, -0.035, 0.875, 0.023, 0.869, -0.005, 0.001], "HSE06": [0.0, -0.003, 0.888, -0.041, 0.995, 0.0, 0.951, -0.007, 0.001]}}, "in_r²SCAN+rVV10": {"clean_wall_energy_mJ_per_m2": -31, "single_domain": {"lattice_Å": {"a": 5.251, "b": 5.039, "c": 5.063}, "change_of_polarisation_as_the_wall_passes_by_Berry_phases_µC_per_cm2": 134.4}, "deep_in_A": {"Mg in place of Hf": {"distances_to_the_nearest_counter_ions_Å": [2.05, 2.12, 2.13, 2.14, 2.23, 2.34, 2.44, 3.28], "Bader_charge": 1.78}, "furthest_move_of_a_host_atom": "O, by 0.15 Å"}, "deep_in_B": {"Mg in place of Hf": {"distances_to_the_nearest_counter_ions_Å": [2.05, 2.12, 2.13, 2.14, 2.23, 2.34, 2.44, 3.28], "Bader_charge": 1.78}, "furthest_move_of_a_host_atom": "O, by 0.15 Å"}, "at_the_lowest_of_the_wall's_places": {"Mg in place of Hf": {"distances_to_the_nearest_counter_ions_Å": [2.05, 2.12, 2.13, 2.15, 2.22, 2.37, 2.44, 3.32], "Bader_charge": 1.78}, "furthest_move_of_a_host_atom": "O, by 0.15 Å"}}, "from_the_last_filled_level_to_the_first_empty_one_on_the_k-mesh_deep_in_A_deep_in_B_and_at_the_lowest_place_eV": {"about": "The charged sheet bends the bands across this cell, which can narrow these by 1 eV or more, and in a squat cell its images can widen them. So they're neither the crystal's gap nor a lone defect's level.", "r²SCAN+rVV10": [3.69, 3.69, 3.73], "HSE06": [4.68, 4.69, 4.73], "with_the_walls_and_no_defect": {"r²SCAN+rVV10": 4.6, "HSE06": 5.72}}, "structure_in_r²SCAN+rVV10": {"about": "The atoms within 3.9 Å of the defect at the lowest of the wall's places, in Å from it.", "atoms": ["Mg 0.000 0.000 0.000", "O 0.751 -0.883 -1.695", "O -1.127 -1.483 1.018", "O 0.778 1.761 -0.910", "O -1.913 0.453 -0.879", "O -1.153 1.198 1.471", "O 1.417 1.119 1.527", "O 1.439 -1.639 1.101", "Zr -2.407 2.243 0.093", "O -1.810 -2.188 -1.715", "Zr -2.354 -0.374 2.326", "Zr 2.624 2.226 0.082", "O 3.320 0.445 -0.876", "Hf 0.135 2.584 2.351", "Hf 0.121 -2.637 2.337", "Zr 2.616 -0.364 2.337", "Zr -2.446 -0.367 -2.581", "O 0.792 -0.912 3.426", "Hf 0.101 2.590 -2.568", "Zr 2.585 -0.381 -2.557", "Hf 0.087 -2.598 -2.571", "O 0.708 -3.485 -0.874", "Zr -2.439 -3.025 0.082", "O -1.143 1.070 -3.569"]}, "run_times": ["r²SCAN+rVV10 relaxation of the unit cell in our DFT code, with starts or steps proposed by the learned potential PET-MAD, and its Berry phases (12 atoms): 55 s on 8 vCPUs (AMD EPYC).", "r²SCAN+rVV10 relaxations and elastic bands of a clean wall in our DFT code, with starts or steps proposed by the learned potential PET-MAD (84 atoms): 2,424 s on 8 vCPUs (AMD EPYC).", "r²SCAN+rVV10 single points in our DFT code, with a search for lower electronic states (84 atoms): 437 s on 8 vCPUs (AMD EPYC).", "r²SCAN+rVV10 relaxations and elastic bands of the clean wall in the defect's cell, in our DFT code, with starts or steps proposed by the learned potential PET-MAD (168 atoms): 2,375 s on 16 vCPUs (AMD EPYC).", "r²SCAN+rVV10 relaxations of the defect with the wall at one place, in our DFT code, with starts or steps proposed by the learned potential PET-MAD, 6 runs (168 atoms): 324 to 948 s each on 16 vCPUs (AMD EPYC, Intel Xeon, Intel Xeon Platinum 8259CL).", "r²SCAN+rVV10 relaxations in our DFT code, where the defect's forms at the wall's places differed, from each other's: 8 s on 16 vCPUs (Intel Xeon).", "a search by the learned potential PET-MAD for forms of the defect with one anion moved far, and r²SCAN+rVV10 relaxations in our DFT code of any low ones, 6 runs: 82 to 160 s each on 16 vCPUs (AMD EPYC, AMD EPYC 9755, Intel Xeon).", "r²SCAN+rVV10 elastic bands of one step of the wall, in our DFT code, with starts or steps proposed by the learned potential PET-MAD, 3 runs (168 atoms): 1,366 to 2,528 s each on 16 vCPUs (Intel Xeon).", "r²SCAN+rVV10 single points in our DFT code, with a search for lower electronic states, 2 runs (168 atoms): 890 to 1,489 s each on 16 vCPUs (AMD EPYC, Intel Xeon).", "r²SCAN relaxation of the unit cell in our DFT code, with starts or steps proposed by the learned potential PET-MAD, and its Berry phases (12 atoms): 61 s on 8 vCPUs (AMD EPYC).", "r²SCAN single points in our DFT code, with a search for lower electronic states, 2 runs (168 atoms): 510 to 1,143 s each on 16 vCPUs (AMD EPYC).", "PBEsol relaxation of the unit cell in our DFT code, with starts or steps proposed by the learned potential PET-MAD, and its Berry phases (12 atoms): 62 s on 8 vCPUs (AMD EPYC).", "PBEsol single points in our DFT code, with a search for lower electronic states, 2 runs (168 atoms): 117 to 873 s each on 16 vCPUs (AMD EPYC, Intel Xeon).", "LDA relaxation of the unit cell in our DFT code, with starts or steps proposed by the learned potential PET-MAD, and its Berry phases (12 atoms): 55 s on 8 vCPUs (AMD EPYC).", "LDA single points in our DFT code, with a search for lower electronic states, 2 runs (168 atoms): 130 to 350 s each on 16 vCPUs (AMD EPYC).", "HSE06 relaxation of the unit cell in our DFT code, with starts or steps proposed by the learned potential PET-MAD (12 atoms): 60 s on 8 vCPUs (AMD EPYC).", "HSE06 single points in our DFT code, with a search for lower electronic states (168 atoms): 93 s on one H200.", "HSE06 single points in our DFT code, with a search for lower electronic states (168 atoms): 7,082 s on 16 vCPUs (AMD EPYC)."]}